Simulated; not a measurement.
{"formula": "ZrMnB4", "space_group": "Pbam", "property": "plasma frequency and Fermi velocity", "method": {"name": "r²SCAN", "program": "The DFT code and BoltzTraP2 26.3.1", "known_error": "In our tests on 28 metals, its plasma frequencies missed the measured ones by 13% in the median and were mostly too high, most of all in the magnets Fe and FeSn, at 1.7 and 2.6 times the measured."}, "notes": ["BoltzTraP2 interpolated the bands from 584 irreducible k-points. The sums over the Fermi surface are at 300 K, without spin–orbit coupling. The plasma frequency is Drude's, unscreened. All electrons are taken to have one mean free path λ, which isn't calculated. Correlations that make electrons heavier are left out.", "These are the figures of the magnetic order that is given, and can change much with that order.", "The remaining notes are on the crystal's structure and ground state.", "r²SCAN can give a metal moments that are too large, or that the real one lacks, and can choose the wrong order."], "caution": "The crystal's structure or ground state is in some doubt; see the notes after the results.", "values": {"plasma_frequency_eV": 1.9, "rms_fermi_velocity_1e5_m_per_s": 2.29, "resistivity_times_mean_free_path_1e-16_ohm_m2": 33.5, "lowest_plasma_frequency_eV": 1.81, "highest_plasma_frequency_eV": 2.01, "resistivity_times_mean_free_path_along_best_axis_1e-16_ohm_m2": 32.0, "resistivity_times_mean_free_path_along_worst_axis_1e-16_ohm_m2": 35.6}, "structure": {"cell": {"a": 5.801, "b": 11.226, "c": 3.294}, "sites": [["Zr", "4g", 0.1286, 0.1495, 0], ["Mn", "4g", 0.1313, 0.4126, 0], ["B", "4h", 0.0239, 0.6934, 0.5], ["B", "4h", 0.1148, 0.5477, 0.5], ["B", "4h", 0.1346, 0.9675, 0.5], ["B", "4h", 0.2107, 0.8134, 0.5]], "relaxed_in": "r²SCAN", "starting_structure": "a calculated one from the Alexandria database"}, "ground_state": {"method": "r²SCAN", "program": "dft", "energy_above_hull_meV_per_atom": 0, "magnetic_order": "antiferromagnetic"}, "notes_on_the_results": {"notes": ["The plasma frequency is 2.01 eV along a, 1.88 along b and 1.81 along c, with a root mean square of 1.90. On their own k-mesh, these sums have 0.24 states per eV and atom at the Fermi level.", "The resistivity times λ is 32.0 × 10⁻¹⁶ Ω m² along a, 33.2 along b and 35.6 along c, with a harmonic mean of 33.5.", "The remaining notes are on the crystal's structure and ground state.", "Against the structure on which the magnetic orders were first compared, the lowest one's relaxation strains the crystal by up to 1.0%."]}, "run_times": {"this_property": ["r²SCAN single point with band energies, 8 runs (48 atoms, 216 k-points, spin-polarised): from 48 s (bands at 42 k-points) to 2.3 min (bands at 320 k-points) on 16 vCPUs (AMD EPYC), summing to 13 min.", "BoltzTraP2, band interpolation and Boltzmann transport, 4 runs (48 atoms): from 4 s (20 bands, 42 irreducible k-points) to 5 s (24 bands, 584 irreducible k-points) on 4 vCPUs (AMD EPYC), summing to 18 s.", "Together these used 3.6 vCPU-hours."]}}